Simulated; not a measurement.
{"formula": "BaCaPd2", "space_group": "Amm2", "property": "relaxed structure and formation energy", "method": {"name": "r²SCAN", "program": "dft", "known_error": "On alloys and other crystals with few anions or none in our tests, it missed measured formation enthalpies by 0.05 eV per atom and volumes by 1.5% on average. Its competing phases and elements may have used any of our builds. Put on one zero, their energies agreed within 0.13 meV per atom in nine of ten, but about one magnetic run in fifty ended in another state."}, "notes": ["A learned potential took the relaxation's first steps, and DFT finished it. No distortion of lower symmetry was looked for, except any that an order of spins or orbitals brings, so the crystal may be unstable against one.", "The hull is built from a list of measured and predicted phases of these elements, in the same method. Most of those were relaxed by a learned potential and then loosely by DFT, which in a few left the potential's cell as it was.", "In our tests the cohesive energies of 22 transition metals missed by 0.4 eV per atom on average, and a compound carries its elements' errors in proportion.", "The states at the Fermi level are averaged over about 0.1 eV.", "A label such as Pd1 counts that element's sites, in the structure's order.", "The formation energy is relative to bcc Ba, fcc Ca and fcc Pd (ferromagnetic in r²SCAN, unlike the real metal; the moments lower that metal by about 10 meV per Pd atom).", "Our list of phases has no other structure of this formula, so none was compared."], "values": {"formation_energy_eV_per_atom": -0.589, "energy_above_hull_meV_per_atom": 40, "cohesive_energy_eV_per_atom": 3.67, "band_gap_eV": 0.0, "states_at_fermi_level_per_eV_per_atom": 0.18, "unenhanced_sommerfeld_coefficient_mJ_per_K2_per_mol_of_atoms": 0.43, "density_g_per_cm3": 6.0, "volume_Å3_per_atom": 27.0, "magnetic_order": "none", "dimensions_of_bonding": 3, "is_polar": true, "nearest_neighbours_Å": {"Pd–Pd": 2.78, "Ca–Pd": 3.05, "Ba–Pd": 3.17}, "neighbours": {"Ba": "7 Pd (1 at 3.17, 4 at 3.21 and 2 at 3.30 Å) and 6 Ca (2 at 3.88 and 4 at 4.01 Å)", "Ca": "7 Pd (2 at 3.05, 4 at 3.13 and 1 at 3.51 Å) and 6 Ba (2 at 3.88 and 4 at 4.01 Å)", "Pd1": "2 Pd at 2.78 Å (108° apart), 4 Ca at 3.13 Å and 3 Ba (1 at 3.17 and 2 at 3.30 Å)", "Pd2": "2 Pd at 2.78 Å, 3 Ca (2 at 3.05 and 1 at 3.51 Å) and 4 Ba at 3.21 Å"}, "lowest_mixture_of_other_formulas": [{"formula": "BaPd", "space_group": "P6_3/mmc", "share_of_atoms": 0.5, "formation_energy_eV_per_atom": -0.589, "structure_is_from": "the Materials Project"}, {"formula": "CaPd", "space_group": "Cmcm", "share_of_atoms": 0.5, "formation_energy_eV_per_atom": -0.67, "structure_is_by_analogy": true}], "energy_above_that_mixture_meV_per_atom": 40}, "structure": {"cell": {"a": 4.512, "b": 4.174, "c": 11.467}, "sites": [["Ba", "2a", 0, 0, 0], ["Ca", "2b", 0.5, 0, 0.2749], ["Pd", "2a", 0, 0, 0.7232], ["Pd", "2b", 0.5, 0, 0.5813]], "relaxed_in": "r²SCAN", "before_relaxation": {"source": "a calculated one from the Alexandria database", "space_group": "Amm2", "cell": {"a": 4.534, "b": 4.21, "c": 11.619}, "sites": [["Ba", "2a", 0, 0, 0], ["Ca", "2b", 0.5, 0, 0.2749], ["Pd", "2a", 0, 0, 0.7246], ["Pd", "2b", 0.5, 0, 0.5828]]}}, "notes_on_the_results": {"notes": ["No lower state came from starting with parallel spins.", "It has no gap, as the valence and conduction bands overlap, by at least 0.24 eV."]}, "run_times": {"relaxation_and_ground_state": ["The learned potential PET-MAD, first guess at the structure, which DFT may not use (4 atoms): 9 s on 4 vCPUs (AMD EPYC).", "r²SCAN single point, 4 runs (4 atoms): from 7 s (270 k-points, light settings) to 12 s (270 k-points, spin-polarised, light settings) on 4 vCPUs (AMD EPYC), summing to 42 s.", "r²SCAN relaxation (4 atoms, 420 k-points, 5 steps): 15 s on 4 vCPUs (AMD EPYC).", "r²SCAN relaxation (4 atoms, 1,944 k-points, 5 steps): 33 s on 16 vCPUs (AMD EPYC).", "r²SCAN single point with band energies, 3 runs (4 atoms, 400 k-points): from 15 s (bands at 80 k-points) to 19 s (bands at 318 k-points) on 4 vCPUs (AMD EPYC), summing to 49 s.", "r²SCAN single point with band energies (4 atoms, 400 k-points, bands at 1,107 k-points): 13 s on 16 vCPUs (AMD EPYC).", "Together these used 20 vCPU-minutes."]}}